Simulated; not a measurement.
{"formula": "Tl2PbCu2Br6", "space_group": "C2/m", "property": "electric field gradients and quadrupole couplings", "method": {"name": "r²SCAN+rVV10", "program": "dft", "known_error": "In our tests on 74 crystals, 83 quadrupole couplings of various elements lay typically 10% from the measured ones, and within 25% four times in five, though small ones can be far off."}, "notes": ["The gradients are for atoms at rest. Vzz is the tensor's principal value of largest size. A coupling is the size of eQVzz/h, for the isotope's tabulated quadrupole moment Q (Stone, IAEA, INDC(NDS)-0833, 2021). A site's number counts its element's sites in the structure's order.", "Spin–orbit coupling is left out, which can move the gradients at and beside Tl and Pb. In our tests it moved some heavy elements' by next to nothing, and Bi's in Bi₂Se₃ by over half.", "We haven't compared a gradient at Tl and Pb with measurement, so the known error doesn't cover it.", "The remaining notes are on the crystal's structure and ground state.", "r²SCAN binds monovalent Cu in halides too weakly against divalent Cu and the metal, by 0.3 to 0.5 eV for each Cu atom in our tests against measurement. So it makes the real CuCl, CuBr and CuI unstable, and halides with less Cu too stable.", "r²SCAN+rVV10 puts Cu's and Ag's filled d levels too high, so such a compound's gap is typically 1 to 2 eV too narrow, and can close.", "With spin–orbit coupling a gap in r²SCAN+rVV10 is usually too narrow, so it needn't be nearer the real one than the gap without."], "values": {"sites": {"Tl": {"Vzz_1e21_V_per_m2": -4.93, "asymmetry": 0.04}, "Pb": {"Vzz_1e21_V_per_m2": -7.44, "asymmetry": 0.47}, "Cu": {"Vzz_1e21_V_per_m2": 9.84, "asymmetry": 0.05, "Vzz_axis": "towards a neighbouring Cu", "isotope": "63Cu", "quadrupole_coupling_size_MHz": 52.4, "highest_NQR_line_MHz": 26.2}, "Br1": {"Vzz_1e21_V_per_m2": 23.8, "asymmetry": 0.17, "isotope": "79Br", "quadrupole_coupling_size_MHz": 178, "highest_NQR_line_MHz": 89.2}, "Br2": {"Vzz_1e21_V_per_m2": 14.1, "asymmetry": 0.7, "isotope": "79Br", "quadrupole_coupling_size_MHz": 105, "highest_NQR_line_MHz": 56.6}}}, "structure": {"cell": {"a": 13.443, "b": 7.719, "c": 7.844, "beta": 121.12}, "sites": [["Tl", "4i", 0.2406, 0, 0.7124], ["Pb", "2a", 0, 0, 0], ["Cu", "4i", 0.4565, 0, 0.3099], ["Br", "4i", 0.2532, 0, 0.1443], ["Br", "8j", 0.0668, 0.2532, 0.3323]], "relaxed_in": "r²SCAN+rVV10", "starting_structure": "a calculated one from the Alexandria database"}, "ground_state": {"method": "r²SCAN+rVV10", "program": "dft", "energy_above_hull_meV_per_atom": 81, "magnetic_order": "none"}, "notes_on_the_results": {"notes": ["By Löwdin's projections, Cu's d orbitals hold 9.86 electrons, and dxy + dx²−y² − (dxz + dyz)/2 − dz² is +0.03, with z along the axis of Vzz. These counts move charge from anions to cations, so they compare only between sites with like neighbours, and to about 0.03 electron. A positive imbalance makes Vzz more positive, but uneven p orbitals, which aren't counted, often outweigh it."]}, "run_times": {"this_property": ["r²SCAN+rVV10 single point with electric field gradients (11 atoms, 120 k-points): 21 s on 16 vCPUs (Intel Xeon).", "r²SCAN+rVV10 single point (11 atoms, 120 k-points): 12 s on 16 vCPUs (Intel Xeon).", "Together these used 8.8 vCPU-minutes."]}}